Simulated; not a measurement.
{"material": "amorphous Si₆₅Zn₃₅ oxide", "family": "optical oxide films and glasses", "design": {"base": "Si", "second": "Zn", "second_percent": 35, "third": null, "third_percent": 0, "fourth": null, "fourth_percent": 0}, "nominal_atomic_percent": {"O": 62.26, "Si": 24.53, "Zn": 13.21}, "method": "One cell of this glass, which learned potentials quenched from the melt and DFT then relaxed. One cell's values scatter about the glass's. Springs kept the hot anions from pairing. So fast a quench leaves more disorder than a real glass has, and the composition may really crystallise or unmix. VASP then calculated the cells in r²SCAN+rVV10 at one k-point, without spin. A cell counts as relaxed if no force is over 0.15 eV/Å. A learned potential proposes how the ions follow a strain or a field, and directions in which it slides are pinned. That can leave one cell's modulus a fifth too high. The moduli are Voigt's averages, an upper bound. Neighbours are counted within 1.32 times the cation's usual distance to its three nearest anions, and their means are over the cations. The mean bond length averages each kind of bond's median. The formation energy is from the elements' crystals and molecules, whose runs had their own cutoff and k-meshes, with no correction. The electrons' responses are plain r²SCAN's. The spectrum is of independent electrons on a finer mesh, with the empty bands raised by HSE06's shift. Tauc's line is fitted where α is 30,000 to 200,000 per cm, and no gap is given where it ends well below the cells' lowest transitions. The index is at 633 nm, from ε∞ in a finite field, with that spectrum's dispersion.", "check_against_measurements": {"summary": "Against measurements on dense films and bulk glasses of oxides and oxynitrides, this method's mean error, and its root-mean-square error in a change, were: density 1% low and 5% (45 cases); Young's modulus 18% low and 21% (29 cases); index 1% high and 3% (34 cases); dielectric constant κ 3% low and 37% (76 cases); Tauc gap 13% low and 23% (31 cases, and 1 with no value). Over amorphous materials of all sorts, they were 1% high and 2% for 50 bond lengths, and 1% high and 13% for 53 coordination numbers. No formation energy or thermal conductivity was compared.", "properties": {"density": {"bar": "met", "least_change_taken_as_resolved": "12%"}, "Young's modulus": {"bar": "missed, with an error in a change of 21% (23% among films), against a bar of 11% and 64% for predicting no change", "least_change_taken_as_resolved": "26%"}, "refractive index": {"bar": "missed, with an error in a change of 4.1% among films, against a bar of 3.5% and 19% for predicting no change", "least_change_taken_as_resolved": "7%"}, "dielectric constant κ": {"bar": "missed, with an error in a change of 37% (45% among films), against a bar of 15% and 90% for predicting no change", "least_change_taken_as_resolved": "57%"}, "Tauc gap": {"bar": "missed, with an error in a change of 23%, against a bar of 9% and 39% for predicting no change", "least_change_taken_as_resolved": "26%"}, "mean bond length": {"bar": "missed, with an error in a change of 2.7% among films, against a bar of 2% and 22% for predicting no change", "least_change_taken_as_resolved": "4%"}, "mean coordination number": {"bar": "missed, with an error in a change of 13% (15% among films), against a bar of 10% and 69% for predicting no change", "least_change_taken_as_resolved": "17%"}}}, "atoms_in_the_cell": {"O": 63, "Si": 25, "Zn": 13}, "density_g_per_cm3": 2.913, "youngs_modulus_gpa": 61.973, "mean_coordination": 4.0, "mean_bond_length_angstrom": 1.743, "formation_energy_ev_per_atom": -2.597, "static_dielectric_constant": 5.416, "refractive_index": 1.558, "tauc_gap_ev": 4.23, "bulk_modulus_gpa": 42.279, "shear_modulus_gpa": 24.677, "electronic_dielectric_constant": 2.391, "hse06_gap_between_levels_at_gamma_ev": 4.638, "failures": [], "structure_from_the_learned_potential": {"cubic_cell_side_angstrom": 11.362, "positions_angstrom": {"O": [[0.475, 8.381, 7.085], [10.842, 10.541, 8.475], [0.665, 1.69, 0.39], [10.374, 2.973, 1.949], [7.545, 2.911, 8.846], [6.582, 6.297, 2.454], [6.046, 8.93, 2.412], [4.008, 2.094, 0.778], [9.738, 1.599, 9.183], [4.882, 5.818, 6.345], [10.726, 3.708, 6.511], [2.727, 0.523, 4.572], [3.146, 1.666, 7.401], [3.363, 4.498, 11.252], [4.474, 10.104, 5.24], [0.551, 5.651, 9.081], [7.56, 5.404, 6.408], [9.552, 4.378, 9.216], [0.55, 1.476, 7.77], [3.674, 9.827, 10.722], [0.142, 7.46, 4.657], [8.659, 2.734, 11.277], [5.139, 0.335, 3.188], [0.838, 9.937, 4.119], [4.963, 1.385, 5.511], [2.276, 0.34, 9.486], [1.135, 10.414, 0.092], [3.894, 7.365, 9.638], [7.326, 5.892, 11.249], [5.229, 3.122, 10.072], [3.306, 5.681, 2.245], [5.803, 8.482, 11.241], [11.176, 4.037, 11.041], [5.701, 4.165, 1.097], [9.467, 8.589, 5.869], [6.487, 10.954, 0.933], [8.152, 4.374, 1.92], [9.709, 0.663, 6.606], [8.131, 8.567, 9.208], [6.135, 5.17, 8.624], [6.95, 7.929, 4.567], [1.764, 10.671, 7.166], [8.627, 10.714, 3.769], [1.441, 4.002, 1.659], [6.558, 7.532, 7.329], [10.493, 11.231, 1.615], [10.328, 6.276, 6.689], [8.212, 8.87, 0.89], [7.278, 9.934, 6.959], [1.558, 9.129, 9.292], [2.114, 7.848, 3.04], [8.218, 1.75, 2.452], [1.681, 0.247, 2.281], [3.526, 3.646, 5.753], [11.031, 8.403, 2.232], [5.41, 2.989, 7.454], [5.524, 9.358, 8.853], [1.601, 6.352, 0.267], [4.572, 7.341, 3.818], [0.12, 1.091, 4.256], [2.439, 5.471, 7.385], [10.14, 6.542, 10.865], [2.681, 5.922, 4.821]], "Si": [[6.061, 3.555, 8.801], [4.678, 8.665, 10.075], [6.224, 5.937, 7.215], [2.006, 0.725, 7.94], [1.365, 0.098, 3.854], [6.921, 5.238, 1.256], [0.604, 0.219, 1.071], [3.159, 6.69, 3.485], [4.26, 2.419, 6.503], [3.385, 5.232, 6.109], [0.769, 9.653, 7.973], [6.965, 8.922, 8.217], [10.45, 0.705, 8.045], [10.722, 5.248, 10.076], [6.651, 9.337, 0.958], [4.338, 0.182, 4.597], [8.907, 2.897, 9.699], [2.403, 5.168, 1.012], [10.784, 7.683, 6.088], [0.278, 3.161, 0.935], [8.771, 2.957, 1.536], [2.205, 10.277, 10.265], [0.698, 8.442, 3.509], [6.062, 7.563, 3.265], [4.59, 3.438, 0.166]], "Zn": [[8.266, 7.42, 10.706], [8.166, 7.179, 5.817], [8.807, 10.451, 5.756], [9.192, 4.649, 7.041], [0.583, 5.018, 7.195], [7.06, 0.179, 2.87], [6.015, 9.27, 5.626], [11.014, 2.073, 5.777], [2.338, 6.39, 9.385], [9.83, 0.877, 3.183], [9.43, 9.637, 2.162], [4.878, 0.595, 1.263], [0.031, 7.28, 0.754]]}}, "structure_relaxed_by_dft": {"cubic_cell_side_angstrom": 11.343, "positions_angstrom": {"O": [[0.501, 8.358, 7.057], [10.836, 10.51, 8.451], [0.676, 1.693, 0.39], [10.353, 2.965, 1.944], [7.529, 2.911, 8.819], [6.546, 6.287, 2.424], [6.086, 8.933, 2.428], [3.981, 2.075, 0.776], [9.722, 1.589, 9.178], [4.875, 5.811, 6.324], [10.712, 3.693, 6.531], [2.716, 0.515, 4.57], [3.144, 1.677, 7.381], [3.356, 4.488, 11.227], [4.466, 10.077, 5.238], [0.552, 5.644, 9.066], [7.548, 5.403, 6.437], [9.531, 4.37, 9.205], [0.555, 1.473, 7.77], [3.666, 9.79, 10.744], [0.119, 7.436, 4.632], [8.624, 2.726, 11.262], [5.112, 0.319, 3.164], [0.808, 9.922, 4.129], [4.956, 1.381, 5.486], [2.304, 0.328, 9.471], [1.114, 10.395, 0.077], [3.899, 7.337, 9.632], [7.312, 5.872, 11.211], [5.215, 3.092, 10.05], [3.311, 5.691, 2.236], [5.797, 8.446, 11.246], [11.151, 4.037, 11.027], [5.691, 4.134, 1.089], [9.458, 8.593, 5.868], [6.48, 10.939, 0.918], [8.139, 4.378, 1.918], [9.697, 0.669, 6.593], [8.125, 8.551, 9.185], [6.095, 5.169, 8.627], [6.954, 7.879, 4.571], [1.779, 10.656, 7.148], [8.606, 10.688, 3.761], [1.436, 4.016, 1.662], [6.509, 7.54, 7.326], [10.461, 11.225, 1.606], [10.295, 6.274, 6.686], [8.216, 8.856, 0.871], [7.255, 9.928, 6.946], [1.577, 9.103, 9.269], [2.111, 7.855, 3.03], [8.182, 1.749, 2.453], [1.672, 0.222, 2.275], [3.516, 3.643, 5.718], [11.012, 8.404, 2.213], [5.403, 3.0, 7.423], [5.514, 9.36, 8.868], [1.613, 6.359, 0.252], [4.568, 7.363, 3.805], [0.118, 1.098, 4.245], [2.444, 5.453, 7.379], [10.122, 6.545, 10.841], [2.678, 5.936, 4.813]], "Si": [[6.043, 3.549, 8.782], [4.676, 8.639, 10.081], [6.2, 5.939, 7.218], [2.015, 0.73, 7.93], [1.355, 0.094, 3.852], [6.901, 5.222, 1.242], [0.594, 0.219, 1.063], [3.159, 6.701, 3.476], [4.256, 2.42, 6.474], [3.381, 5.226, 6.09], [0.789, 9.629, 7.949], [6.947, 8.924, 8.208], [10.436, 0.699, 8.036], [10.699, 5.244, 10.059], [6.658, 9.324, 0.956], [4.327, 0.171, 4.583], [8.884, 2.887, 9.684], [2.405, 5.173, 1.006], [10.77, 7.673, 6.074], [0.28, 3.163, 0.938], [8.748, 2.951, 1.539], [2.209, 10.249, 10.255], [0.685, 8.43, 3.499], [6.066, 7.551, 3.26], [4.573, 3.415, 0.16]], "Zn": [[8.251, 7.409, 10.689], [8.183, 7.151, 5.813], [8.788, 10.445, 5.757], [9.174, 4.631, 7.048], [0.584, 5.003, 7.191], [7.035, 0.176, 2.876], [5.991, 9.204, 5.63], [11.006, 2.076, 5.767], [2.342, 6.365, 9.368], [9.802, 0.876, 3.187], [9.418, 9.622, 2.158], [4.857, 0.566, 1.233], [0.048, 7.3, 0.725]]}}, "run_times": ["melt and quench on the learned potential PET-MAD-S 1.6 (with VASP's single points, to correct its pressure), 6 runs (98 to 101 atoms): 3,765 to 8,318 s each on 4 vCPUs (AMD EPYC, Intel Xeon).", "r²SCAN+rVV10 relaxation in VASP, 6 runs (98 to 101 atoms): 689 to 4,106 s each on 16 vCPUs (AMD EPYC, Intel Xeon).", "r²SCAN response to a field in VASP, 4 runs (98 to 101 atoms): 1,002 to 2,077 s each on 16 vCPUs (AMD EPYC, Intel Xeon).", "r²SCAN+rVV10 force constants in VASP, 4 runs (98 to 101 atoms): 1,300 to 1,923 s each on 16 vCPUs (AMD EPYC).", "r²SCAN+rVV10 elastic constants in VASP, 6 runs (98 to 101 atoms): 1,594 to 3,095 s each on 16 vCPUs (AMD EPYC, Intel Xeon).", "HSE06 levels in VASP, 4 runs (98 to 101 atoms): 125 to 231 s each on 16 vCPUs (AMD EPYC, Intel Xeon).", "r²SCAN optical spectrum in VASP, 4 runs (98 to 101 atoms): 393 to 773 s each on 16 vCPUs (AMD EPYC, Intel Xeon).", "r²SCAN response to a field in VASP (again, by damped steps, as the Born charges had missed their sum rule), 2 runs (98 atoms): 1,152 to 1,429 s each on 16 vCPUs (Intel Xeon)."]}